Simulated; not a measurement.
{"material": "C49-TiSi₂ on c-BN(110)", "family": "contacts to nitride semiconductors", "design": {"semiconductor": "c-BN", "face": "(110)", "contact": "C49-TiSi2"}, "name": "C49-TiSi₂ on c-BN(110)", "semiconductor": "c-BN", "semiconductor_face": "(110)", "contact": "C49-TiSi2", "contact_structure": "C49", "contact_space_group": "Cmcm", "spin": "none, so any magnetic order is left out", "terminating_element": null, "segregated_element": null, "method": "Periodic cells of alternating semiconductor and contact, each with two interfaces and its own orientation of the contact, which takes the strain. The learned potential PET-MAD chose each cell's endings and arrangement. Our DFT code then relaxed all but the semiconductor's middle in r²SCAN (PAW, 480 eV). A barrier joins r²SCAN's Fermi level to the bulk's HSE06 band edges through the electrostatic potential in that middle, with spin–orbit coupling in the valence edge. It and the interface energy are means of the cell's two interfaces. The interface energy is against the bulk semiconductor and the strained contact, whose strain energy is the learned potential's, at the chemical potentials given, which are in the middle of any range that is left free, and against the pure element for any added atoms. That with no reservoir has each cell at the potentials that favour it least, of those that the two crystals allow. A relaxation has settled once its forces are under 0.12 eV/Å and the next step promises under 0.03 eV, or once they are under 0.35 eV/Å and two steps have gained under 0.03 eV.", "check_against_measurements": {"summary": "This method failed its comparison with measurements on such contacts. Against published electron barriers of 13 contacts on GaN and AlN, it was 1.16 eV off (root mean square), though studies of n-type and p-type layers differ by more than that among themselves. Within one study, the difference between two contacts was 1.00 eV off, which is worse than the 0.42 eV of predicting none. AlGaN₂, BN, most compounds and interface energies are unchecked. That comparison came before the search was made to favour stoichiometric faces, and a rerun of most of its cases was still worse than predicting none. The calculated gaps of GaN and AlN are 3.15 and 5.61 eV, against a measured 3.43 (Liu et al., MRS Proceedings) and 6.02 (Physical Review B 82, 075208, 2010). So these values are this method's, and aren't known to be a real contact's.", "properties": {}}, "notes": ["with one cell, the barrier is that of the arrangement found, and another search could give a different one", "every interface is clean and at 0 K; the search lets the outer 3 to 4 Å of each crystal mix, which for a reactive metal can take up most or all of the contact, as that may be only 11 Å thick", "the search is short and can miss the lowest arrangement, and the barriers have no image lowering or band bending", "the k-mesh is shifted to leave out the zone's centre, so states at a band's very edge aren't sampled; a negative barrier means that the Fermi level lies in the band, and its size is rough", "VASP supplied the band edges' small steps from the k-mesh to the true extrema, and the spin–orbit shift", "in choosing the cells, any more or less N than a stoichiometric face has was priced at whichever end of the semiconductor's range of chemical potentials favours it least"], "electron_barrier_eV": 2.83, "hole_barrier_eV": 2.95, "hse06_band_gap_eV": 5.78, "interface_energy_J_per_m2": 3.42, "interface_energy_with_no_reservoir_J_per_m2": 4.14, "values_are": "means over the cells", "cells_without_a_result": 0, "barrier_standard_error_eV": 0.27, "barrier_standard_error_is": "from the 0.27 eV by which such a contact's cells usually scatter", "chemical_potentials_against_the_elements_eV": {"B": -1.32, "N": -1.32, "Ti": -0.83, "Si": -0.41}, "cells": [{"contact_face": "(010)", "contact_strains_percent": [1.9, -4.0], "area_angstrom2": 36.9, "formula": "B56N56Si28Ti18", "electron_barrier_eV": 2.83, "hole_barrier_eV": 2.95, "interface_energy_J_per_m2": 3.42, "k_mesh": [6, 4, 1], "largest_force_eV_per_angstrom": 0.246, "relaxation_settled": true, "thickest_mixed_layer_angstrom": 0.0, "contact_atoms": 46, "contact_atoms_over_3.6_angstrom_from_the_semiconductors": 34, "structure_from_the_learned_potential": {"lattice_angstrom": [[-5.11, 0.0, 0.0], [-2.555, -7.227, 0.0], [2.544, 3.016, 36.127]], "species": ["Ti", "Ti", "Ti", "Si", "Si", "Si", "Si", "Ti", "Si", "Ti", "Ti", "N", "N", "N", "B", "B", "B", "B", "N", "B", "N", "N", "N", "B", "N", "B", "B", "N", "N", "B", "B", "B", "B", "N", "N", "B", "B", "N", "N", "B", "N", "N", "B", "N", "N", "N", "N", "B", "B", "B", "B", "N", "N", "N", "N", "B", "B", "B", "B", "N", "N", "N", "N", "B", "B", "B", "B", "N", "N", "N", "N", "B", "B", "B", "B", "N", "N", "N", "N", "B", "B", "B", "B", "N", "N", "N", "N", "B", "B", "B", "B", "B", "B", "N", "B", "N", "N", "N", "B", "N", "N", "B", "B", "B", "B", "N", "N", "B", "N", "N", "B", "B", "B", "N", "N", "N", "B", "B", "B", "B", "N", "N", "N", "Ti", "Ti", "Si", "Ti", "Si", "Si", "Si", "Si", "Ti", "Ti", "Ti", "Si", "Si", "Si", "Si", "Si", "Si", "Ti", "Ti", "Ti", "Si", "Si", "Si", "Si", "Si", "Si", "Ti", "Ti", "Ti", "Si", "Si", "Si", "Si", "Si", "Si"], "cartesian_positions_angstrom": [[-5.107, -0.706, -12.735], [-5.2, -5.432, -12.664], [-2.569, -3.091, -12.594], [-2.56, -0.644, -12.109], [-2.699, -5.584, -11.915], [-5.115, -3.008, -11.699], [-6.483, -4.239, -10.246], [-6.358, -6.73, -10.146], [-3.768, -1.905, -10.087], [-1.235, -0.953, -9.98], [-3.89, -4.663, -9.925], [-3.836, -2.808, -8.409], [-3.833, -6.344, -8.338], [-1.279, -2.652, -8.293], [-2.508, -3.566, -8.265], [-5.165, -3.559, -8.25], [-2.543, -7.174, -8.218], [-5.108, -7.18, -8.206], [-6.381, -6.372, -8.197], [-3.832, -5.424, -7.022], [-2.55, -4.532, -7.041], [-5.116, -4.528, -7.03], [-5.107, -0.932, -7.015], [-3.835, -1.803, -7.015], [-2.56, -0.934, -7.012], [-6.385, -5.42, -7.006], [-1.279, -1.809, -7.01], [-3.83, -2.72, -5.77], [-3.834, -6.334, -5.756], [-2.548, -3.621, -5.741], [-5.112, -3.619, -5.732], [-5.116, -7.225, -5.725], [-7.661, -7.227, -5.723], [-1.276, -2.716, -5.742], [-6.39, -6.323, -5.723], [-3.826, -1.808, -4.468], [-3.831, -5.42, -4.466], [-5.104, -0.908, -4.47], [-2.549, -0.906, -4.473], [-1.271, -1.81, -4.463], [-2.554, -4.521, -4.473], [-5.113, -4.525, -4.469], [-6.389, -5.424, -4.451], [-6.387, -6.323, -3.194], [-3.832, -6.323, -3.194], [-3.832, -2.71, -3.194], [-1.278, -2.71, -3.194], [-5.11, -3.613, -3.194], [-2.555, -3.613, -3.194], [-2.555, 0.0, -3.194], [0.0, 0.0, -3.194], [-5.11, -4.517, -1.916], [-2.555, -4.517, -1.916], [-2.555, -0.903, -1.916], [-5.11, -0.903, -1.916], [-3.832, -1.807, -1.916], [-1.278, -1.807, -1.916], [-3.832, -5.42, -1.916], [-6.387, -5.42, -1.916], [-3.832, -2.71, -0.639], [-1.278, -2.71, -0.639], [-3.832, -6.323, -0.639], [-6.387, -6.323, -0.639], [-2.555, 0.0, -0.639], [0.0, 0.0, -0.639], [-2.555, -3.613, -0.639], [-5.11, -3.613, -0.639], [-2.555, -0.903, 0.639], [-5.11, -0.903, 0.639], [-2.555, -4.517, 0.639], [-5.11, -4.517, 0.639], [-3.832, -5.42, 0.639], [-6.387, -5.42, 0.639], [-1.278, -1.807, 0.639], [-3.832, -1.807, 0.639], [-3.832, -6.323, 1.916], [-6.387, -6.323, 1.916], [-1.278, -2.71, 1.916], [-3.832, -2.71, 1.916], [-2.555, -3.613, 1.916], [-5.11, -3.613, 1.916], [0.0, 0.0, 1.916], [-2.555, 0.0, 1.916], [-2.555, -4.517, 3.194], [-5.11, -4.517, 3.194], [-5.11, -0.903, 3.194], [-2.555, -0.903, 3.194], [-1.278, -1.807, 3.194], [-3.832, -1.807, 3.194], [-6.387, -5.42, 3.194], [-3.832, -5.42, 3.194], [-5.11, -3.612, 4.458], [-2.558, -3.61, 4.466], [-6.395, -6.33, 4.47], [-2.557, -7.235, 4.463], [-3.835, -2.708, 4.47], [-1.281, -2.711, 4.472], [-3.829, -6.321, 4.479], [-5.109, -7.221, 4.464], [-5.118, -4.516, 5.726], [-5.11, -0.911, 5.743], [-6.388, -5.418, 5.722], [-3.838, -5.407, 5.731], [-3.836, -1.806, 5.732], [-1.273, -1.806, 5.734], [-2.554, -4.515, 5.761], [-2.555, -0.912, 5.76], [-2.561, -7.219, 7.004], [-6.385, -6.347, 7.013], [-3.843, -6.348, 7.013], [-5.112, -3.614, 7.004], [-5.114, -7.219, 7.005], [-2.559, -3.606, 7.023], [-1.27, -2.719, 7.032], [-3.848, -2.713, 7.03], [-5.106, -4.561, 8.194], [-3.834, -5.365, 8.201], [-6.379, -5.357, 8.209], [-3.894, -1.743, 8.25], [-1.23, -1.75, 8.258], [-5.112, -0.835, 8.287], [-2.56, -4.531, 8.332], [-2.564, -1.001, 8.396], [-2.617, -2.859, 9.913], [-2.519, -6.357, 9.973], [-2.497, -0.095, 10.078], [-5.086, -4.919, 10.139], [-5.208, -2.433, 10.246], [-3.849, -1.194, 11.691], [-1.427, -3.773, 11.906], [-3.844, -6.061, 12.109], [-1.304, -1.28, 12.584], [-3.932, -3.621, 12.652], [-6.394, -6.12, 12.726], [-0.029, -0.071, 14.636], [-5.155, -4.878, 14.654], [-2.623, -2.472, 14.618], [-2.575, -0.073, 14.657], [-2.605, -4.878, 14.638], [-5.185, -2.469, 14.64], [-3.868, -6.089, 16.636], [-1.336, -3.67, 16.644], [-3.88, -1.277, 16.654], [-1.328, -1.269, 17.271], [-6.426, -6.086, 17.255], [-3.888, -3.681, 17.266], [-0.044, -0.061, 18.851], [-5.158, -4.882, 18.872], [-2.61, -2.474, 18.861], [-5.17, -2.464, 19.475], [-2.601, -0.068, 19.462], [-2.599, -4.885, 19.481], [-3.908, -1.263, 21.477], [-3.854, -6.094, 21.463], [-1.33, -3.673, 21.481], [-1.346, -1.265, 21.499], [-6.418, -6.091, 21.48], [-3.88, -3.671, 21.465]]}, "structure_relaxed_in_r2scan": {"lattice_angstrom": [[-5.11, 0.0, 0.0], [-2.555, -7.227, 0.0], [2.556, 3.075, 36.099]], "species": ["Ti", "Ti", "Ti", "Si", "Si", "Si", "Si", "Ti", "Si", "Ti", "Ti", "N", "N", "N", "B", "B", "B", "B", "N", "B", "N", "N", "N", "B", "N", "B", "B", "N", "N", "B", "B", "B", "B", "N", "N", "B", "B", "N", "N", "B", "N", "N", "B", "N", "N", "N", "N", "B", "B", "B", "B", "N", "N", "N", "N", "B", "B", "B", "B", "N", "N", "N", "N", "B", "B", "B", "B", "N", "N", "N", "N", "B", "B", "B", "B", "N", "N", "N", "N", "B", "B", "B", "B", "N", "N", "N", "N", "B", "B", "B", "B", "B", "B", "N", "B", "N", "N", "N", "B", "N", "N", "B", "B", "B", "B", "N", "N", "B", "N", "N", "B", "B", "B", "N", "N", "N", "B", "B", "B", "B", "N", "N", "N", "Ti", "Ti", "Si", "Ti", "Si", "Si", "Si", "Si", "Ti", "Ti", "Ti", "Si", "Si", "Si", "Si", "Si", "Si", "Ti", "Ti", "Ti", "Si", "Si", "Si", "Si", "Si", "Si", "Ti", "Ti", "Ti", "Si", "Si", "Si", "Si", "Si", "Si"], "cartesian_positions_angstrom": [[-5.09, -0.774, -12.749], [-5.181, -5.527, -12.633], [-2.623, -3.187, -12.593], [-2.56, -0.742, -12.086], [-2.714, -5.714, -11.783], [-5.151, -3.066, -11.766], [-6.477, -4.283, -10.273], [-6.27, -6.762, -10.144], [-3.782, -1.924, -10.187], [-1.21, -0.86, -9.969], [-3.897, -4.523, -9.939], [-3.835, -2.828, -8.403], [-3.841, -6.351, -8.323], [-1.279, -2.643, -8.288], [-2.494, -3.55, -8.272], [-5.182, -3.544, -8.258], [-2.533, -7.139, -8.214], [-5.119, -7.162, -8.175], [-6.378, -6.353, -8.189], [-3.837, -5.41, -7.05], [-2.551, -4.519, -7.04], [-5.119, -4.512, -7.033], [-5.102, -0.929, -7.03], [-3.835, -1.813, -7.035], [-2.56, -0.937, -7.014], [-6.387, -5.404, -7.023], [-1.276, -1.806, -7.023], [-3.831, -2.725, -5.765], [-3.837, -6.326, -5.758], [-2.549, -3.618, -5.752], [-5.115, -3.614, -5.747], [-5.117, -7.231, -5.736], [-7.665, -7.228, -5.745], [-1.278, -2.716, -5.736], [-6.39, -6.323, -5.73], [-3.834, -1.807, -4.478], [-3.827, -5.425, -4.476], [-5.112, -0.905, -4.467], [-2.556, -0.905, -4.463], [-1.279, -1.811, -4.472], [-2.552, -4.52, -4.471], [-5.102, -4.52, -4.47], [-6.383, -5.424, -4.468], [-6.387, -6.323, -3.194], [-3.832, -6.323, -3.194], [-3.832, -2.71, -3.194], [-1.278, -2.71, -3.194], [-5.11, -3.613, -3.194], [-2.555, -3.613, -3.194], [-2.555, 0.0, -3.194], [0.0, 0.0, -3.194], [-5.11, -4.517, -1.916], [-2.555, -4.517, -1.916], [-2.555, -0.903, -1.916], [-5.11, -0.903, -1.916], [-3.832, -1.807, -1.916], [-1.278, -1.807, -1.916], [-3.832, -5.42, -1.916], [-6.387, -5.42, -1.916], [-3.832, -2.71, -0.639], [-1.278, -2.71, -0.639], [-3.832, -6.323, -0.639], [-6.387, -6.323, -0.639], [-2.555, 0.0, -0.639], [0.0, 0.0, -0.639], [-2.555, -3.613, -0.639], [-5.11, -3.613, -0.639], [-2.555, -0.903, 0.639], [-5.11, -0.903, 0.639], [-2.555, -4.517, 0.639], [-5.11, -4.517, 0.639], [-3.832, -5.42, 0.639], [-6.387, -5.42, 0.639], [-1.278, -1.807, 0.639], [-3.832, -1.807, 0.639], [-3.832, -6.323, 1.916], [-6.387, -6.323, 1.916], [-1.278, -2.71, 1.916], [-3.832, -2.71, 1.916], [-2.555, -3.613, 1.916], [-5.11, -3.613, 1.916], [0.0, 0.0, 1.916], [-2.555, 0.0, 1.916], [-2.555, -4.517, 3.194], [-5.11, -4.517, 3.194], [-5.11, -0.903, 3.194], [-2.555, -0.903, 3.194], [-1.278, -1.807, 3.194], [-3.832, -1.807, 3.194], [-6.387, -5.42, 3.194], [-3.832, -5.42, 3.194], [-5.11, -3.611, 4.463], [-2.554, -3.614, 4.473], [-6.389, -6.324, 4.472], [-2.556, -7.23, 4.468], [-3.828, -2.711, 4.47], [-1.28, -2.71, 4.471], [-3.833, -6.326, 4.466], [-5.111, -7.226, 4.475], [-5.107, -4.503, 5.727], [-5.111, -0.899, 5.737], [-6.38, -5.409, 5.743], [-3.838, -5.415, 5.733], [-3.837, -1.798, 5.742], [-1.276, -1.798, 5.745], [-2.556, -4.512, 5.757], [-2.558, -0.902, 5.768], [-2.554, -7.213, 7.021], [-6.382, -6.335, 7.027], [-3.837, -6.341, 7.015], [-5.11, -3.585, 7.021], [-5.113, -7.217, 7.036], [-2.557, -3.59, 7.047], [-1.273, -2.695, 7.036], [-3.84, -2.694, 7.031], [-5.1, -4.534, 8.186], [-3.841, -5.342, 8.175], [-6.364, -5.321, 8.213], [-3.902, -1.723, 8.256], [-1.215, -1.73, 8.272], [-5.11, -0.824, 8.284], [-2.562, -4.535, 8.32], [-2.555, -1.003, 8.398], [-2.616, -2.686, 9.942], [-2.488, -6.271, 9.969], [-2.498, -0.086, 10.179], [-4.992, -4.922, 10.144], [-5.196, -2.442, 10.277], [-3.869, -1.216, 11.762], [-1.43, -3.862, 11.79], [-3.833, -6.114, 12.084], [-1.339, -1.333, 12.594], [-3.903, -3.673, 12.635], [-6.363, -6.149, 12.748], [-0.04, -0.111, 14.638], [-5.139, -4.915, 14.657], [-2.62, -2.519, 14.613], [-2.584, -0.118, 14.665], [-2.598, -4.923, 14.639], [-5.178, -2.508, 14.626], [-3.88, -6.125, 16.661], [-1.325, -3.711, 16.658], [-3.882, -1.313, 16.66], [-1.326, -1.307, 17.251], [-6.432, -6.121, 17.244], [-3.881, -3.718, 17.259], [-0.051, -0.096, 18.841], [-5.159, -4.918, 18.856], [-2.6, -2.509, 18.844], [-5.154, -2.5, 19.439], [-2.609, -0.106, 19.439], [-2.601, -4.916, 19.439], [-3.902, -1.293, 21.474], [-3.865, -6.128, 21.434], [-1.322, -3.708, 21.458], [-1.346, -1.304, 21.485], [-6.432, -6.123, 21.462], [-3.861, -3.699, 21.442]]}}], "notes_on_the_results": {"notes": ["the search could add or remove atoms at the chemical potentials given, as if from a reservoir, and the interface energy includes what that gained; had the two crystals been their only source, with pure elements left over, the same cells would give 4.14 J/m², or less if those elements reacted in turn"]}, "run_times": ["structure search with the learned potential PET-MAD (158 atoms): 923 s on 16 vCPUs (AMD EPYC).", "r²SCAN relaxation in our DFT code (158 atoms): 193 s on 16 vCPUs (AMD EPYC).", "r²SCAN single point in our DFT code (158 atoms): 346 s on 16 vCPUs (AMD EPYC)."]}